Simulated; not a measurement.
{"formula": "LiLaO2", "space_group": "P2_1/c", "property": "Seebeck coefficient against doping and temperature", "of": {"carriers": "holes"}, "method": {"name": "Boltzmann equation at a constant relaxation time, on r²SCAN's bands with spin–orbit coupling", "program": "The DFT code and BoltzTraP2 26.3.1", "known_error": "In our only tests with gaps over 1 eV in r²SCAN, on three oxides and TiCoSb, whose gaps reach 2.2 eV, it fell short of all 14 measured coefficients, typically by a third."}, "notes": ["BoltzTraP2 interpolated the bands from 263 k-points that symmetry leaves distinct, and misses further points near the edges by about 2 meV.", "Each mass is that of one parabolic band with as many holes and the same conductivity or Seebeck coefficient.", "The values without an axis are for grains of all orientations side by side. In so low a symmetry the axes are the conductivity's principal ones, which are found anew at each doping and temperature.", "While one sign of carrier conducts, the coefficient depends on how the relaxation time changes with energy, and not on its length. The second set of values has scattering in proportion to the density of states, which in doped crystals missed measurements by more, nearly always falling short, and sometimes had the wrong sign.", "Doping only moves the Fermi level in the static crystal's bands, which is crude at 10²¹ per cm³. Phonon drag and polarons are left out, and whether the crystal can be so doped or so heated isn't calculated.", "The remaining notes are on the crystal's structure and ground state.", "The gap in r²SCAN is typically 20 to 30% too narrow, by our tests."], "caution": "Some of these results are doubtful; see the notes after them.", "values": {"net_doping_per_cm3": [1e+18, 1e+19, 1e+20, 1e+21], "seebeck_coefficient_microvolt_per_K": {"300 K": [647, 449, 256, 96], "600 K": [744, 546, 350, 168], "900 K": [799, 601, 403, 212]}, "seebeck_coefficient_with_scattering_by_density_of_states_microvolt_per_K": {"300 K": [591, 394, 203, 46], "600 K": [679, 481, 284, 101], "900 K": [733, 535, 337, 146]}, "seebeck_coefficient_by_axis_microvolt_per_K": {"best conducting": {"300 K": [641, 443, 250, 94], "600 K": [740, 542, 345, 165], "900 K": [794, 596, 398, 207]}, "second": {"300 K": [647, 449, 254, 85], "600 K": [730, 531, 334, 148], "900 K": [782, 584, 386, 195]}, "third": {"300 K": [702, 503, 306, 132], "600 K": [798, 600, 402, 212], "900 K": [843, 645, 446, 251]}}, "conductivity_over_relaxation_time_1e18_per_ohm_m_s": {"300 K": [0.012, 0.12, 1.2, 9.7], "600 K": [0.0093, 0.093, 0.91, 8.1], "900 K": [0.0071, 0.071, 0.7, 6.4]}, "conductivity_over_relaxation_time_by_axis_1e18_per_ohm_m_s": {"best conducting": {"300 K": [0.024, 0.24, 2.3, 19], "600 K": [0.018, 0.18, 1.8, 15], "900 K": [0.013, 0.13, 1.3, 12]}, "second": {"300 K": [0.0089, 0.089, 0.87, 7.0], "600 K": [0.0065, 0.065, 0.64, 5.3], "900 K": [0.0046, 0.046, 0.45, 3.9]}, "third": {"300 K": [0.0028, 0.028, 0.29, 3.5], "600 K": [0.0034, 0.034, 0.34, 3.5], "900 K": [0.0032, 0.032, 0.32, 3.2]}}, "fermi_level_below_the_valence_band_top_eV": {"300 K": [-0.13, -0.07, -0.01, 0.09], "600 K": [-0.33, -0.21, -0.09, 0.05], "900 K": [-0.55, -0.37, -0.19, 0.0]}, "conductivity_mass_in_electron_masses": {"300 K": [2.3, 2.3, 2.4, 2.9], "600 K": [3.0, 3.0, 3.1, 3.5], "900 K": [4.0, 4.0, 4.0, 4.4]}, "seebeck_mass_in_electron_masses": {"300 K": [3.3, 3.3, 3.3, 3.4], "600 K": [3.5, 3.5, 3.5, 3.6], "900 K": [3.5, 3.6, 3.6, 3.6]}, "highest_power_factor_over_relaxation_time_1e10_W_per_m_K2_s": {"300 K": 9.9, "600 K": 23, "900 K": 29}, "doping_at_that_power_factor_per_cm3": {"300 K": 4e+20, "600 K": 1e+21, "900 K": 1e+21}, "seebeck_coefficient_at_that_power_factor_microvolt_per_K": {"300 K": 146, "600 K": 168, "900 K": 212}, "gap_of_these_bands_eV": 4.25}, "structure": {"cell": {"a": 5.858, "b": 6.205, "c": 5.891, "beta": 101.9}, "sites": [["Li", "4e", 0.167, 0.1431, 0.1948], ["La", "4e", 0.298, 0.5709, 0.1988], ["O", "4e", 0.0748, 0.6293, 0.7979], ["O", "4e", 0.4072, 0.239, 0.9857]], "relaxed_in": "r²SCAN", "starting_structure": "a calculated one from the Materials Project"}, "ground_state": {"method": "r²SCAN", "program": "dft", "energy_above_hull_meV_per_atom": 10, "magnetic_order": "none"}, "notes_on_the_results": {"notes": ["The bands have a gap of 4.25 eV, against a gap of 4.25 eV without spin–orbit coupling. r²SCAN puts empty f bands too low and filled ones too high, so these results would be unreliable if the narrow f bands of La lay near a band edge, which this calculation doesn't tell.", "Within 0.3 eV of their top, the valence bands have maxima at Γ (one valley), at a point near k = (0.26, 0, −0.32) (2 valleys, 0.24 eV lower), at a point near k = (0.29, 0, −0.03) (2 valleys, 0.25 eV lower) and at the zone-boundary point k = (0.5, 0.5, −0.5) (one valley, 0.27 eV lower). Here k is in the reciprocal axes of the conventional cell. Valleys with a barrier of under 15 meV between them count as one.", "The highest power factor is sought among the dopings of 10¹⁷ to 10²¹ per cm³ that give the coefficient the carriers' own sign, and leave the Fermi level within 0.5 eV of the gap. At 600 and 900 K it is still rising at one of those limits."]}, "run_times": {"this_property": ["r²SCAN+SOC single point with band energies, 2 runs (16 atoms, 40 k-points): 23 s (bands at 62 k-points) and 49 s (bands at 241 k-points) on 16 vCPUs (AMD EPYC).", "BoltzTraP2, band interpolation and Boltzmann transport (16 atoms, 19 bands, 263 irreducible k-points): 6 s on 4 vCPUs (AMD EPYC).", "BoltzTraP2, band interpolation and search for valleys (16 atoms, 19 bands, 263 irreducible k-points): 2 s on 4 vCPUs (AMD EPYC).", "Together these used 20 vCPU-minutes."]}}